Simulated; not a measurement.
{"formula": "Cm2S3", "space_group": "Pnma", "property": "band gap", "method": {"name": "HSE06, without phonons or spin–orbit coupling, but for the values that name the coupling", "program": "dft", "known_error": "We have no test on such magnets, and in our tests on four magnetic dioxides of actinides HSE06 missed the measured gap by 0.3 eV on average."}, "notes": ["That is with the moments along c, and is only an estimate, since a magnet's band edges may be other states in the two methods.", "The remaining notes are on the crystal's structure and ground state.", "Nearly all the compounds of Cm from which the hull is built are copies of like elements' compounds, so a missing competing phase is likelier than usual.", "r²SCAN can choose the wrong magnetic order, or give one to a crystal that really has none."], "values": {"band_gap_eV": 1.32, "gap_type": "direct", "valence_top_at": "Γ", "conduction_bottom_at": "Γ", "least_direct_gap_eV": 1.32, "band_gap_with_spin_orbit_eV": 1.22}, "structure": {"cell": {"a": 10.853, "b": 3.968, "c": 10.662}, "sites": [["Cm", "4c", 0.0094, 0.25, 0.186], ["Cm", "4c", 0.1912, 0.25, 0.5055], ["S", "4c", 0.1196, 0.25, 0.9442], ["S", "4c", 0.2726, 0.25, 0.197], ["S", "4c", 0.4536, 0.25, 0.873]], "relaxed_in": "r²SCAN", "starting_structure": "a guess, made by putting other elements into another crystal's structure, with its cell estimated from like compounds, by learned potentials and a fit to DFT's volumes"}, "ground_state": {"method": "r²SCAN", "program": "dft", "energy_above_hull_meV_per_atom": 0, "band_gap_eV": 0.93, "band_gap_with_spin_orbit_eV": 0.83, "magnetic_order": "antiferromagnetic"}, "notes_on_the_results": {"notes": ["The gap with spin–orbit coupling is HSE06's, less the 0.10 eV that the coupling takes from the gap in r²SCAN on this structure."]}, "run_times": {"this_property": ["HSE06 single point with band energies, 2 runs (20 atoms, 24 k-points, bands at 2 k-points, spin-polarised): 3.9 to 4.0 min each on 32 vCPUs (Intel Xeon).", "PBEsol+U single point, 2 runs (20 atoms, 6 k-points, spin-polarised): 26 to 37 s each on 4 vCPUs (Intel Xeon).", "PBEsol+U search for the lowest filling of the orbitals (20 atoms, 6 k-points, spin-polarised, light settings): 29 s on 4 vCPUs (Intel Xeon).", "Together these used 4.3 vCPU-hours."]}}